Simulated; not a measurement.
{"formula": "Sc2HfNi", "space_group": "Cmcm", "property": "Bader charges", "method": {"name": "r²SCAN, with Bader's analysis of the density", "program": "our DFT code", "known_error": "In our tests on over 100 crystals, our DFT code's and VASP's mean charges of an element differed by 0.01 e in the median, and by about 0.3 e at most, in perchlorates, where our DFT code's match a calculation with all the electrons."}, "notes": ["A Bader charge is not an oxidation state: in a salt it's usually smaller, and in an alloy it also counts how the atoms share the space.", "Our own script averages the atoms' charges, and gives any maximum of the density on a bond between two like atoms of a non-metal or metalloid to those atoms.", "Electrons between the atoms, as in an electride, count as an atom's unless the density has a maximum there.", "The values leave out spin–orbit coupling."], "values": {"mean_charges_e": {"Sc": 1.3, "Hf": -0.32, "Ni": -2.28}, "mean_basin_volumes_Å3": {"Sc": 13.2, "Hf": 28.1, "Ni": 25.5}}, "structure": {"cell": {"a": 3.255, "b": 11.141, "c": 8.817}, "sites": [["Sc", "8f", 0, 0.133, 0.0676], ["Hf", "4c", 0, 0.429, 0.25], ["Ni", "4c", 0, 0.7491, 0.25]], "relaxed_in": "r²SCAN", "starting_structure": "a calculated one from the Alexandria database"}, "ground_state": {"method": "r²SCAN", "program": "our DFT code", "energy_above_hull_meV_per_atom": 63, "magnetic_order": "none"}, "run_times": {"this_property": ["Our DFT code, r²SCAN single point with Bader charges (8 atoms, 600 k-points): 63 s on 4 vCPUs (Intel Xeon)."]}}